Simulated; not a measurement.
{"formula": "SrAs2O6", "space_group": "P-31m", "property": "point defect", "of": {"defect": "Li on Sr's site"}, "method": {"name": "r²SCAN supercell at one k-point, searched from several starting structures in PBEsol, corrected for its size, and set against HSE06's band edges", "program": "VASP 6.6.1, with our DFT code for the band edges and the permittivity, and pydefect 0.10.1 for the correction", "known_error": "Twenty-four acceptors' levels were 0.26 eV from measured ones on average, and mostly too deep, and localised holes were up to 0.8 eV too deep; formation energies were 0.5 eV off for Schottky and Frenkel pairs, nearly all in halides, and a like calculation of neutral oxygen vacancies was 0.8 eV off."}, "notes": ["Charges from +3 to −1 were calculated, in a supercell of 72 atoms whose images lie 9.7 Å apart. There, at one mean-value k-point, away from Γ, VASP relaxed 18 defect structures with PBEsol, and then, with r²SCAN, the best at each charge that the defect held. A relaxation stops, often at its first step in the second functional, once it is predicted to gain under 4 meV more in the first or 8 meV in the second, and that gain is counted. One that runs out of steps may have up to 50 meV left. The size correction (after Kumagai and Oba) uses a static permittivity of 6.9 to 11.0 by axis.", "This Li has no valence electron left to give once the defect's charge is −1, so at +1 the further holes are on the host's atoms. Only the nearest neighbours are listed, so longer bonds may be left out. HSE06 often makes so wide a gap too narrow, by a few tenths of an eV or, in the widest, by over 2 eV, so levels may lie further from one edge or both than is given, and one just inside the true gap may be missed. The edges' error also passes into the formation energies of charged states, and of those with a shallow or localised carrier.", "The remaining notes are on the crystal's structure and ground state.", "The gap in r²SCAN is typically 20 to 30% too narrow, by our tests."], "caution": "Some of these results are doubtful; see the notes after them.", "values": {"host_band_gap_eV": 5.59, "stable_charges": [1, 0, -1], "transition_levels": [{"charges": "+1/0", "above_valence_band_eV": null, "below_conduction_band_eV": null}, {"charges": "0/-1", "above_valence_band_eV": 1.54, "below_conduction_band_eV": 4.05, "kind": "hole localised at the defect"}], "formation_energy_with_fermi_level_at_valence_band_top_eV": {"+1": null, "0": 2.08, "-1": 3.62}, "formation_energy_with_fermi_level_in_mid_gap_eV": 0.83, "growth_for_these_energies": {"favours_the_defect": "most", "chemical_potentials_from_elements_at_0_K_eV": {"Li": -3.77, "Sr": -7.76}, "in_equilibrium_with": ["O₂ gas at 1000 K and 1 bar", "solid AsO₂ from the Materials Project", "solid LiAsO₃ from the Materials Project"]}, "unpaired_electrons": {"+1": null, "0": 1, "-1": 0}, "capture_of_a_carrier": {"charge_before": 0, "captures": "electron", "zero_phonon_line_eV": 4.05, "relaxation_energy_eV": 1.32, "mean_phonon_energy_meV": 65, "huang_rhys_factor": 20.4, "classical_barrier_to_nonradiative_capture_eV": 1.41, "emission_peak_if_radiative_eV": 2.73, "emission_width_at_300_K_eV": 0.75}}, "structure": {"cell": {"a": 4.871, "c": 5.461}, "sites": [["Sr", "1a", 0, 0, 0], ["As", "2d", "1/3", "2/3", 0.5], ["O", "6k", 0.3829, 0, 0.31]], "relaxed_in": "r²SCAN", "starting_structure": "a calculated one from the Materials Project"}, "ground_state": {"method": "r²SCAN", "program": "our DFT code", "energy_above_hull_meV_per_atom": 0, "magnetic_order": "none"}, "notes_on_the_results": {"notes": ["Aligned by the mean electrostatic potential, HSE06's valence-band top lies 0.84 eV below r²SCAN's, and its conduction-band bottom 0.38 eV above r²SCAN's, whose gap is 4.37 eV with the supercell's settings. Unless it is said below, a deep level stays put while those edges move, so its depth changes by that edge's shift.", "The level (+1/0) isn't settled, since if the localised hole comes out too deep, it comes out too near the valence band. At the level (0/−1) the hole is localised on a single O (one with 2 As neighbours). Its energy is taken from the orbital that it empties, in the distorted cell with that orbital filled, since r²SCAN would spread it out, and moves with the valence-band top from r²SCAN to HSE06.", "At a charge of −1, it has 3 O at 2.06 Å, where Sr had 6 O at 2.52 Å (of which 3 O are now 3.04 Å away), and lies 0.7 Å off the site. At a charge of +1, it has 3 O at 1.99 to 2.02 Å, where Sr had 6 O at 2.52 Å (of which 3 O are now 2.88 to 3.17 Å away), and lies 0.9 Å off the site, and one O atom has moved 1.2 Å off its site, and two O have formed a bond of 1.52 Å. At a charge of 0 the defect has the localised hole. 83% of its orbital is on one O. The O's 2 bonds to As, of 1.82 Å, lengthen by 0.14 Å.", "At a charge of 0 the defect can capture an electron from the conduction-band bottom, which frees 4.05 eV. The atoms then move, by 2.1 amu^½ Å in mass-weighted distance, and give 1.32 eV to phonons, so the emission peaks at 2.73 eV. Of that relaxation, 0.37 eV is the correction for the cell's size, mostly for the ions' polarisation beyond it. The motion and its forces are only those within the cell. By the forces that set off that motion, the phonons' mean energy is 65 meV, and so the Huang–Rhys factor is 20. That makes the band 0.69 eV wide at half its height in the cold, and 0.75 eV at 300 K. The two states' parabolas cross 1.4 eV up, which is the classical barrier to capture without light. Any error in HSE06's gap passes into these energies. Stiff modes rule the phonons' mean energy, so the Huang–Rhys factor is a lower bound. The electron is taken from its band's edge, though by this method it first traps itself in this crystal, by 0.39 eV, which would lower the zero-phonon line by as much. In our tests in GaN, this method's emission peaks were 0.15 to 0.9 eV too low.", "Where this defect's charge is +1, an atom has left its site, or a carrier lies some way off, so the defect has no clear centre. The size correction's point charge is then put at whichever of several places, among the defect's parts, makes the correction largest. One point charge describes so extended a defect only roughly, so that energy and its levels are less sure.", "By this method a hole also traps itself in the perfect crystal, by 0.89 eV, so no more than the rest of its depth binds it to the defect.", "O₂ is taken as no richer than at 1000 K and 1 bar, and all else is at 0 K. With the Fermi level less than 1.97 eV below the conduction-band bottom its energy is below zero, so it would form until it had pushed the Fermi level back.", "Another form of this crystal is 1 meV per atom lower, so this one may be unstable to a distortion that this supercell can't hold.", "With two or more holes, this defect may have a lower structure than the search found, since two O atoms can then bond, and not every pair was tried. So the values that this is likeliest to change aren't given, and the others are for the structures that were found.", "At one or more charges, the potentials at the distant atoms, on which the correction for the supercell's size is aligned, disagree among themselves. So that correction is unusually uncertain there, and the values that it's likeliest to spoil aren't given."]}, "run_times": {"this_property": ["Our DFT code, r²SCAN single point (9 atoms, 96 k-points): 3 s on 4 vCPUs (AMD EPYC 9R45).", "Our DFT code, HSE06 single point with band energies (9 atoms, 4×4×4 k-mesh, bands at 5 k-points): 32 s on 16 vCPUs (Intel Xeon).", "Our DFT code, r²SCAN single point with band energies (9 atoms, 6×6×6 k-mesh, bands at 4 k-points): 6 s on 4 vCPUs (Intel Xeon).", "Our DFT code, r²SCAN DFPT Γ-point phonons, permittivity and Born charges with their ground state (9 atoms, 96 k-points, further k-points of its own for the field's response): 12 s on 16 vCPUs (AMD EPYC).", "pydefect, finite-size charge corrections, 26 runs: 2 to 3 s each on 4 vCPUs (Intel Xeon), summing to 59 s.", "Its runs, timed or not, include those on the perfect crystal, and any on an element, but not those behind its hull of competing phases."]}}